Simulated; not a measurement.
{"what": "The least recoil energy that knocks TiO off a surface, as in sputtering and in the ion step of plasma atomic layer etching", "surface": "TiN(111), with a full layer of O in the places of the next N", "kick": "It's given to the group TiO, led by its Ti, with ligands that it shared with its neighbours, along the outward normal. All its atoms get the same velocity, whereas a real collision usually hits one. Of a recoil of the Ti alone, only 75% would be the motion of the group as a whole, so its threshold could be quite different.", "series": "Other records change the material, its ending, the modifier, its coverage, the kicked atoms or the angle.", "method": "Born–Oppenheimer molecular dynamics in plane-wave PAW DFT, with r²SCAN in VASP, a cutoff of 400 eV and no dipole correction. It has a shifted 2×2 mesh, Gaussian smearing of 0.2 eV, whose free energy it follows, and the PAW files N, O and Ti_pv.", "search": "The kicked atoms are given one common velocity, and the rest start still, at 0 K. Velocity Verlet moves them on VASP's forces, with no thermostat and a time step that keeps each move under about 0.1 Å. As bonds stretch, the electrons are solved again from spin-polarised starts, and a lower state is taken. A trial near the threshold then goes back to about where that state became the lower. The energy that it still gains is added to the outward motion of the kicked atoms and their ligands. A trial ends once the leading atom has turned back, or has come clear, with whatever it carries, by 2.5 Å more than the covalent radii's sum and at least 4 Å, or by 0.8 Å less once it's over the whole slab and pulled by under 0.2 eV/Å. One that does neither in 1.6 ps or 700 steps, or that nears the slab's next image, counts as not leaving. One that is clear counts as leaving if it has energy to spare. That is its kinetic energy along the normal, less the binding that remains and the numerical drift of the total energy, of which a hot molecule, or one with atoms that weren't kicked, is charged only its rise's share. The binding comes from the slab and the fragment calculated apart, each neutral and as it stands. Kicks are tried until one that takes it off and one that doesn't lie within 6%. That assumes that a stronger kick never does less, which can fail where the atom runs into others or can take them with it. Where that seemed likely, a weaker kick was tried too.", "limits": "This is one site and one direction, and counts only the first flight. What leaves is taken to be neutral, and the electrons stay in their lowest state that was found. Their total spin is free to change, which a real flight may be too quick for, and would then cost more. There are no vibrations, which would spread the threshold, and no spin–orbit coupling, which would lower it for a heavy open-shell atom. It isn't the ion energy at which sputtering begins, since an ion passes on only part of its energy, and that has to be turned outwards.", "check_against_measurements": "Three thresholds in r²SCAN were checked against electron-beam damage. A threshold's largest part is the energy to free an atom, which was checked by 24 elements' cohesive energies, without zero-point or spin–orbit terms. In r²SCAN those are a mean of 0.36 eV (6%) off, and the differences between elements 0.51 eV (25%), of which 94% have the right sign. The three thresholds meet the marks that were set beforehand, and those differences miss theirs, of 20%. Neither check has a surface of this sort, so it's unchecked.", "slab": "Ti₄₈N₃₆O₂₄, over 93 Å². The slab was cut from the bulk crystal, with 7 atomic layers, of which 4 are Ti. The lowest 3 are held at the bulk's places. A held layer of O covers its back. The full, ordered layer is an idealised ending. Its lattice is r²SCAN+rVV10's, from our DFT code. Its free atoms were relaxed in r²SCAN in VASP, to a largest force of 0.03 eV/Å.", "threshold_in_r²SCAN": {"eV": 12.2, "between_eV": [11.85, 12.5], "found": "as the middle of those two kicks, to within 2.7%", "the_Ti_leaves_just_above_it_as": "TiO", "ratio_to_the_frozen_removal_energy": 1.01}, "the_kicked_atoms": {"about": "In r²SCAN, before the kick. Bonds are judged by distance, up to 1.25 times the covalent radii's sum, but none is counted between a compound's cations, and only one for an H on a non-metal. Bader's charges scatter by about 0.1 e between like atoms.", "kicked_mass_Da": 63.9, "depth_of_the_Ti_under_the_highest_atom_Å": 0.93, "bonds_to_the_rest_Å": {"Ti–N": [2.12, 2.13, 2.13], "Ti–O": [1.95, 1.95], "O–Ti": [1.95, 1.95]}, "bonds_within_the_group_Å": {"Ti–O": [1.98]}, "in_the_way": "Going straight, a kicked Ti would pass 1.72 Å from O 84. They're 1.95 Å apart at rest, and their covalent radii sum to 2.26. So it probably has to squeeze past, and the threshold may not be a measure of its bonds alone.", "Bader_charges_e": {"the_kicked_Ti": 2.02, "the_whole_group": 0.88, "mean_of_the_atoms_that_hold_it": {"N": -1.75, "O": -1.14, "Ti": 2.02}}}, "frozen_removal_energy": {"about": "The energy to take the kicked atoms far away with every atom frozen, theirs and the slab's, as single points on the r²SCAN structure. The slab and the free atoms are each neutral, and each the lowest that a few starting spins led to. The other methods start from r²SCAN's electronic states, and only rVV10 has long-range dispersion. Nothing relaxes, so it's more than a desorption energy.", "eV": {"r²SCAN": 12.03, "r²SCAN+rVV10": 12.46, "PBEsol": 12.6, "RPBE": 10.13}, "the_methods": "agree that it costs energy", "spread_eV": 2.48, "spread_%_of_r²SCAN's": 20.6, "moments_in_r²SCAN_μB": {"free TiO": 2, "the slab that is left": 0.0}}, "trials_in_r²SCAN": [{"kick_eV": 11.85, "outcome": "the Ti turned back", "after_fs": 258, "steps_calculated": 128, "highest_rise_of_the_group's_centre_Å": 3.79, "drift_of_the_total_energy_%_of_the_kick": 2.3}, {"kick_eV": 12.5, "outcome": "TiO leaves", "after_fs": 142, "steps_calculated": 70, "highest_rise_of_the_group's_centre_Å": 4.07, "drift_of_the_total_energy_%_of_the_kick": 0.0}, {"kick_eV": 17.14, "outcome": "TiO leaves", "after_fs": 92, "steps_calculated": 63, "highest_rise_of_the_group's_centre_Å": 4.72, "kinetic_energy_along_the_normal_eV": 5.41, "binding_that_remains_eV": 0.32, "spare_eV": 5.03, "gained_by_changes_of_spin_state_eV": 0.02, "drift_of_the_total_energy_%_of_the_kick": 0.4}], "tests_of_the_method": {"The frozen removal energy in r²SCAN on a shifted 3×3 mesh": {"eV": 12.04, "difference_eV": 0.02, "difference_%": 0.1}}, "structure": {"about": "In Å, with atoms counted from 0.", "cell": [[10.347, 0.0, 0.0], [-5.174, 8.961, 0.0], [0.0, 0.0, 23.2]], "symbols": ["Ti", "Ti", "Ti", "Ti", "Ti", "Ti", "Ti", "Ti", "Ti", "Ti", "Ti", "Ti", "N", "N", "N", "N", "N", "N", "N", "N", "N", "N", "N", "N", "Ti", "Ti", "Ti", "Ti", "Ti", "Ti", "Ti", "Ti", "Ti", "Ti", "Ti", "Ti", "N", "N", "N", "N", "N", "N", "N", "N", "N", "N", "N", "N", "Ti", "Ti", "Ti", "Ti", "Ti", "Ti", "Ti", "Ti", "Ti", "Ti", "Ti", "Ti", "N", "N", "N", "N", "N", "N", "N", "N", "N", "N", "N", "N", "Ti", "Ti", "Ti", "Ti", "Ti", "Ti", "Ti", "Ti", "Ti", "Ti", "Ti", "Ti", "O", "O", "O", "O", "O", "O", "O", "O", "O", "O", "O", "O", "O", "O", "O", "O", "O", "O", "O", "O", "O", "O", "O", "O"], "positions": [[-1.725, 2.987, 2.95], [-1.725, 5.974, 2.95], [-4.312, 7.468, 2.95], [0.862, 1.494, 2.95], [0.862, 4.481, 2.95], [3.449, 0.0, 2.95], [3.449, 2.987, 2.95], [3.449, 5.974, 2.95], [0.862, 7.468, 2.95], [6.036, 1.494, 2.95], [6.036, 4.481, 2.95], [8.623, 0.0, 2.95], [0.0, 2.987, 4.17], [0.0, 5.974, 4.17], [-2.587, 7.468, 4.17], [2.587, 1.494, 4.17], [2.587, 4.481, 4.17], [5.174, 0.0, 4.17], [5.174, 2.987, 4.17], [5.174, 5.974, 4.17], [2.587, 7.468, 4.17], [7.761, 1.494, 4.17], [-2.587, 4.481, 4.17], [0.0, 0.0, 4.17], [-0.862, 1.494, 5.389], [-0.862, 4.481, 5.389], [-3.449, 5.974, 5.389], [1.725, 0.0, 5.389], [1.725, 2.987, 5.389], [-0.862, 7.468, 5.389], [4.312, 1.494, 5.389], [4.312, 4.481, 5.389], [1.725, 5.974, 5.389], [6.898, 0.0, 5.389], [6.898, 2.987, 5.389], [4.312, 7.468, 5.389], [0.863, 1.494, 6.621], [0.863, 4.481, 6.621], [-1.724, 5.975, 6.621], [3.449, 0.0, 6.621], [3.449, 2.987, 6.621], [0.863, 7.468, 6.621], [6.036, 1.494, 6.621], [6.036, 4.481, 6.621], [3.45, 5.974, 6.621], [8.623, 0.0, 6.621], [-1.724, 2.988, 6.621], [-4.311, 7.468, 6.621], [0.0, 0.0, 7.839], [0.0, 2.987, 7.839], [-2.587, 4.48, 7.839], [-2.587, 7.467, 7.839], [2.586, 1.493, 7.839], [0.0, 5.974, 7.839], [5.173, 0.0, 7.839], [5.174, 2.987, 7.839], [2.587, 4.48, 7.839], [2.587, 7.467, 7.839], [7.76, 1.493, 7.839], [5.174, 5.974, 7.839], [1.725, 0.0, 9.087], [1.725, 2.987, 9.087], [-0.862, 4.481, 9.087], [-0.862, 7.468, 9.087], [4.312, 1.493, 9.087], [1.725, 5.974, 9.087], [6.898, 0.0, 9.087], [6.898, 2.987, 9.087], [4.312, 4.481, 9.087], [4.311, 7.468, 9.087], [-0.862, 1.494, 9.087], [-3.449, 5.974, 9.087], [6.042, 7.477, 10.335], [0.868, 1.503, 10.335], [8.629, 2.997, 10.336], [-1.719, 5.984, 10.335], [-1.719, 8.971, 10.335], [0.868, 4.49, 10.335], [0.868, 7.478, 10.336], [6.042, 1.504, 10.336], [3.455, 2.997, 10.335], [3.455, 5.984, 10.336], [3.455, 8.971, 10.336], [6.042, 4.491, 10.335], [-2.589, 7.464, 11.268], [2.585, 1.49, 11.268], [-0.002, 2.983, 11.268], [-0.002, 5.971, 11.268], [5.172, -0.004, 11.268], [2.585, 4.477, 11.268], [2.585, 7.464, 11.268], [7.758, 1.49, 11.268], [5.172, 2.983, 11.268], [5.171, 5.97, 11.268], [-0.003, -0.004, 11.268], [-2.589, 4.477, 11.268], [6.898, 2.987, 2.0], [6.898, 0.0, 2.0], [4.312, 7.468, 2.0], [4.312, 4.481, 2.0], [4.312, 1.494, 2.0], [1.725, 5.974, 2.0], [1.725, 2.987, 2.0], [1.725, 0.0, 2.0], [-0.862, 7.468, 2.0], [-0.862, 4.481, 2.0], [-0.862, 1.494, 2.0], [-3.449, 5.974, 2.0]], "held_atoms": [0, 1, 2, 3, 4, 5, 6, 7, 8, 9, 10, 11, 12, 13, 14, 15, 16, 17, 18, 19, 20, 21, 22, 23, 24, 25, 26, 27, 28, 29, 30, 31, 32, 33, 34, 35, 96, 97, 98, 99, 100, 101, 102, 103, 104, 105, 106, 107], "kicked_atoms": [72, 93], "direction_of_the_kick": [0, 0, 1], "moves_of_over_0.2_Å_by_the_end_of_the_trial_at_12.5_eV": {"Ti 72": [-0.02, -0.03, 4.65], "Ti 74": [0.13, -0.15, 0.05], "Ti 75": [-0.16, -0.02, 0.27], "Ti 78": [-0.2, 0.03, 0.05], "Ti 81": [-0.21, -0.03, -0.16], "Ti 82": [0.06, -0.15, 0.27], "Ti 83": [0.07, -0.2, -0.16], "O 84": [0.41, 0.06, 0.19], "O 85": [0.07, 0.13, 0.16], "O 93": [0.63, 1.08, 2.33], "O 94": [-0.15, 0.38, 0.2]}}, "run_times": ["r²SCAN relaxation in VASP (108 atoms): 2,317 s on 32 vCPUs (AMD EPYC).", "single point in VASP (r²SCAN), 6 runs (106 to 108 atoms): 428 to 2,884 s each on 32 vCPUs (AMD EPYC, Intel Xeon).", "single points of a free atom or molecule in VASP, in several spin states (r²SCAN), 3 runs (2 atoms): 174 to 234 s each on 16 vCPUs (AMD EPYC).", "a leg of a r²SCAN trajectory in VASP, 20 runs (108 atoms): 3,544 to 18,951 s each on 32 vCPUs (AMD EPYC).", "single points in VASP (r²SCAN, r²SCAN+rVV10, PBEsol, RPBE), 2 runs (106 to 108 atoms): 728 to 1,009 s each on 32 vCPUs (AMD EPYC).", "single points of a free atom or molecule in VASP, in several spin states (r²SCAN, r²SCAN+rVV10, PBEsol, RPBE) (2 atoms): 314 s on 16 vCPUs (AMD EPYC).", "r²SCAN single point in VASP, with Bader's charges by critic2 (108 atoms): 552 s on 32 vCPUs (AMD EPYC)."]}